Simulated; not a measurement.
{"formula": "Sc3MoC3", "space_group": "Cmcm", "property": "relaxed structure and formation energy", "method": {"name": "r²SCAN", "program": "dft", "known_error": "On alloys and other crystals with few anions or none in our tests, it missed measured formation enthalpies by 0.05 eV per atom and volumes by 1.5% on average. Its competing phases and elements may have used any of our builds. Put on one zero, their energies agreed within 0.13 meV per atom in nine of ten, but about one magnetic run in fifty ended in another state."}, "notes": ["A learned potential took the relaxation's first steps, and DFT finished it. No distortion of lower symmetry was looked for, except any that an order of spins or orbitals brings, so the crystal may be unstable against one.", "The hull is built from a list of measured and predicted phases of these elements, in the same method. Most of those were relaxed by a learned potential and then loosely by DFT, which in a few left the potential's cell as it was.", "In our tests the cohesive energies of 22 transition metals missed by 0.4 eV per atom on average, and a compound carries its elements' errors in proportion.", "The states at the Fermi level are averaged over about 0.1 eV.", "A label such as Sc1 counts that element's sites, in the structure's order.", "The formation energy is relative to hcp Sc (ferromagnetic in r²SCAN, unlike the real metal; the moments lower that metal by about 40 meV per Sc atom), bcc Mo and graphite.", "Our list of phases has no other structure of this formula, so none was compared."], "values": {"formation_energy_eV_per_atom": -0.534, "energy_above_hull_meV_per_atom": 50, "cohesive_energy_eV_per_atom": 6.33, "band_gap_eV": 0.0, "states_at_fermi_level_per_eV_per_atom": 0.53, "unenhanced_sommerfeld_coefficient_mJ_per_K2_per_mol_of_atoms": 1.26, "density_g_per_cm3": 4.51, "volume_Å3_per_atom": 14.04, "magnetic_order": "none", "dimensions_of_bonding": 3, "is_polar": false, "nearest_neighbours_Å": {"Mo–C": 1.91, "Sc–C": 2.28}, "neighbours": {"Sc1": "5 C (1 at 2.28 and 4 at 2.38 Å), 2 Mo at 3.13 Å and 10 Sc at 3.20 to 3.32 Å", "Sc2": "5 C at 2.31 to 2.54 Å, 4 Mo (1 at 3.05, 2 at 3.14 and 1 at 3.46 Å) and 8 Sc at 3.21 to 3.48 Å", "Mo": "3 C (1 at 1.91 and 2 at 1.99 Å) and 10 Sc at 3.05 to 3.46 Å", "C1": "1 Mo at 1.91 Å and 5 Sc (1 at 2.28, 2 at 2.32 and 2 at 2.38 Å)", "C2": "1 Mo at 1.99 Å and 5 Sc at 2.31 to 2.54 Å"}, "lowest_mixture_of_other_formulas": [{"formula": "Sc4C3", "space_group": "I-43d", "share_of_atoms": 0.5, "formation_energy_eV_per_atom": -0.641, "structure_is_from": "the Materials Project"}, {"formula": "Sc2Mo2C3", "space_group": "C2/m", "share_of_atoms": 0.5, "formation_energy_eV_per_atom": -0.527, "structure_is_from": "OQMD"}], "energy_above_that_mixture_meV_per_atom": 50}, "structure": {"cell": {"a": 8.603, "b": 9.635, "c": 4.742}, "sites": [["Sc", "4c", 0, 0.1113, 0.25], ["Sc", "8g", 0.2302, 0.381, 0.25], ["Mo", "4c", 0, 0.6759, 0.25], ["C", "4c", 0, 0.8745, 0.25], ["C", "8g", 0.223, 0.6208, 0.25]], "relaxed_in": "r²SCAN", "before_relaxation": {"source": "a calculated one from the Alexandria database", "space_group": "Cmcm", "cell": {"a": 8.669, "b": 9.588, "c": 4.736}, "sites": [["Sc", "4c", 0, 0.111, 0.25], ["Sc", "8g", 0.2317, 0.3797, 0.25], ["Mo", "4c", 0, 0.6719, 0.25], ["C", "4c", 0, 0.8734, 0.25], ["C", "8g", 0.2253, 0.622, 0.25]]}}, "notes_on_the_results": {"notes": ["Through its 5 C, Sc1 shares edges with 8 Sc, and corners with 4 Sc (Sc–C–Sc 83 to 173°) and 5 Mo. Through its 5 C, Sc2 shares edges with 7 Sc and 1 Mo, and corners with 6 Sc (Sc–C–Sc 83 to 177°) and 3 Mo. Through its 3 C, Mo shares edges with 2 Sc, and corners with 11 Sc.", "No lower state came from starting with parallel or opposed spins."]}, "run_times": {"relaxation_and_ground_state": ["The learned potential PET-MAD, first guess at the structure, which DFT may not use (14 atoms): 11 s on 4 vCPUs (AMD EPYC).", "r²SCAN single point, 8 runs (14 atoms): from 11 s (160 k-points, light settings) to 43 s (160 k-points, spin-polarised, light settings) on 4 vCPUs, summing to 3.4 min.", "r²SCAN single point, 3 runs: from 12 s (14 atoms, 432 k-points) to 22 s (28 atoms, 80 k-points, spin-polarised, light settings) on 16 vCPUs (AMD EPYC), summing to 54 s.", "r²SCAN relaxation (14 atoms, 200 k-points, 5 steps): 11 s on 16 vCPUs (AMD EPYC).", "r²SCAN single point with band energies (14 atoms, 216 k-points, bands at 185 k-points): 13 s on 16 vCPUs (AMD EPYC).", "Together these used 35 vCPU-minutes."]}}